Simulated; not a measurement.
{"formula": "FeScIn2O6", "space_group": "R3", "property": "orbital make-up of the electronic states", "method": {"name": "r²SCAN+U (U = 2.5 eV on Fe), with Löwdin's projections of the states", "program": "our DFT code", "known_error": "In our tests on eleven compounds of Cr to Ni, VASP's U, which acts on other orbitals than our DFT code's, gave the d states 1 to 9 points more of the valence edge, in one made the lowest empty state another band's, and moved the d states' centre up by up to 0.4 eV and the anion's p down by up to 0.6 in the five where those were compared, while another choice of orbitals often changes a share by 10 to 60% of itself."}, "notes": ["Our DFT code projects the states on free atoms' orbitals, made orthogonal by Löwdin's method, and our own script averages over energy, so counts and shares are approximate.", "A shell's centre is the mean energy of the middle 80% of its filled states, over all its element's atoms, and its marks are the means around their 10% and 90% points. Its count includes its share of the bonds, so a formally empty shell has one too.", "What a shell has below the lowest energy that is counted, as in the 2s bands of N, O and F, is left out, so its count can be short.", "Energies are from the valence-band top, and states are counted down to −12 eV, or −17 for In 5s. A shell may have gaps between its marks, so its centre is a mean and needn't be a level. Weight in a distant band can pull a mark far out, and the centre too.", "The U lowers the filled states of the shell that it acts on and raises the empty ones, so these figures depend on its size.", "The shares of the highest filled and the lowest empty state are means over any states that are degenerate with them. Those within 0.3 eV can differ, since a flatter band nearby can outweigh that state.", "The rest of the states lies in shells that aren't named, such as most elements' outer s, or in no orbital, as between the atoms. Most metals' empty p shells aren't projected on, so their neighbours' counts and shares take in part of that weight.", "The d shell of Sc is wide enough to take in part of the neighbours' states, so its weight in the filled states can be too high.", "These states are calculated without spin–orbit coupling, which would split In 5p.", "The remaining notes are on the crystal's structure and ground state.", "In our tests on oxides, the gap in r²SCAN with a U missed measured ones by 0.5 eV on average, and was about as often too wide as too narrow.", "r²SCAN+U can choose the wrong magnetic order, or give one to a crystal that really has none."], "structure": {"cell": {"a": 5.354, "c": 14.276}, "sites": [["Fe", "3a", 0, 0, 0], ["Sc", "3a", 0, 0, 0.4984], ["In", "3a", 0, 0, 0.2136], ["In", "3a", 0, 0, 0.7123], ["O", "9b", 0.0159, 0.3768, 0.2695], ["O", "9b", 0.0183, 0.7146, 0.1005]], "relaxed_in": "r²SCAN+U (U = 2.5 eV on Fe)", "starting_structure": "a calculated one from the Alexandria database"}, "values": {"filled_shells": {"Fe 3d": {"electrons_per_atom": 5.6, "centre_eV": -5.51, "lower_mark_eV": -6.5, "upper_mark_eV": -1.7}, "Sc 3d": {"electrons_per_atom": 1.2, "centre_eV": -2.68, "lower_mark_eV": -4.9, "upper_mark_eV": -0.8}, "In 5s": {"electrons_per_atom": 0.5, "centre_eV": -4.8, "lower_mark_eV": -6.3, "upper_mark_eV": -2.8}, "In 5p": {"electrons_per_atom": 0.7, "centre_eV": -3.11, "lower_mark_eV": -4.8, "upper_mark_eV": -1.5}, "O 2p": {"electrons_per_atom": 5.0, "centre_eV": -2.14, "lower_mark_eV": -4.5, "upper_mark_eV": -0.6}}, "shares_within_0.3_eV_of_the_valence_band_top_percent": {"O 2p": 81, "Fe 3d": 12, "Sc 3d": 2, "In 5p": 1, "the rest": 3}, "shares_within_0.3_eV_of_the_conduction_band_bottom_percent": {"Fe 3d": 89, "O 2p": 7, "In 5s": 1, "Sc 3d": 1, "the rest": 1}, "shares_of_the_highest_filled_state_percent": {"O 2p": 82, "Fe 3d": 13, "Sc 3d": 1, "the rest": 3}, "shares_of_the_lowest_empty_state_percent": {"Fe 3d": 48, "In 5s": 19, "O 2p": 8, "Sc 3d": 1, "In 5p": 1, "the rest": 24}}, "ground_state": {"method": "r²SCAN+U", "program": "our DFT code", "energy_above_hull_meV_per_atom": 55, "magnetic_order": "antiferromagnetic"}, "run_times": {"this_property": ["Our DFT code, r²SCAN+U single point with density of states (20 atoms, 108 k-points, 1,008-point k-mesh for the density of states, spin-polarised): 2.9 min on 16 vCPUs (AMD EPYC)."]}}